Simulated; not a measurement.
{"formula": "Ni2RhIr2", "space_group": "C2/m", "property": "altermagnetism and spin splitting", "method": {"name": "r²SCAN", "program": "dft", "known_error": "Its classing of a given order agreed with a second analysis for all 137 antiferromagnets in our tests, so it is as sure as the calculated order and structure."}, "notes": ["In the calculated order, spins are opposed in all of the Ni–Ni pairs at 2.61 Å and in none at 2.64 Å. The real crystal's pattern can be another.", "The values leave out spin–orbit coupling."], "caution": "The crystal's structure or ground state is in some doubt; see the notes after the results.", "values": {"is_altermagnet": false, "largest_spin_moment_within_a_sphere_μB": 0.22}, "structure": {"cell": {"a": 8.212, "b": 3.696, "c": 5.824, "beta": 134.04}, "sites": [["Ni", "4i", 0.3996, 0, 0.2017], ["Rh", "2a", 0, 0, 0], ["Ir", "4i", 0.1968, 0, 0.6004]], "relaxed_in": "r²SCAN", "starting_structure": "a calculated one from the Alexandria database"}, "ground_state": {"method": "r²SCAN", "program": "dft", "energy_above_hull_meV_per_atom": 32, "magnetic_order": "antiferromagnetic", "kind_of_order_is_decided_in_this_method": false}, "notes_on_the_results": {"notes": ["It isn't an altermagnet, since a translation takes one spin's atoms to the other's, which makes the two spins' bands the same at every k-point. None of the orders that were searched is one.", "The remaining notes are on the crystal's structure and ground state.", "The magnetic order is undecided, since the lowest states are too close to rank with confidence. DFT often gives a metal weak moments that the real one lacks, so this one's may not be real.", "The moments vanish in a run with spin–orbit coupling, so the magnetic order that is given may exist only without it."]}}